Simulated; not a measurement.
{"material": "amorphous Si₉₂Al₈ oxynitride with 90% N", "family": "silicate glasses and oxynitrides", "design": {"base": "Si", "second": "Al", "second_percent": 8, "third": null, "third_percent": 0, "fourth": null, "fourth_percent": 0, "nitrogen": 90}, "nominal_atomic_percent": {"Al": 3.4, "N": 51.73, "O": 5.75, "Si": 39.12}, "method": "One cell of this glass, which learned potentials quenched from the melt and DFT then relaxed. One cell's values scatter about the glass's. Springs kept the hot anions from pairing. So fast a quench leaves more disorder than a real glass has, and the composition may really crystallise or unmix. VASP then calculated the cells in r²SCAN+rVV10 at one k-point, without spin. A cell counts as relaxed if no force is over 0.15 eV/Å. A learned potential proposes how the ions follow a strain or a field, and directions in which it slides are pinned. That can leave one cell's modulus a fifth too high. The moduli are Voigt's averages, an upper bound. Neighbours are counted within 1.32 times the cation's usual distance to its three nearest anions, and their means are over the cations. The mean bond length averages each kind of bond's median. The formation energy is from the elements' crystals and molecules, whose runs had their own cutoff and k-meshes, with no correction. The electrons' responses are plain r²SCAN's. The spectrum is of independent electrons on a finer mesh, with the empty bands raised by HSE06's shift. Tauc's line is fitted where α is 30,000 to 200,000 per cm, and no gap is given where it ends well below the cells' lowest transitions. The index is at 633 nm, from ε∞ in a finite field, with that spectrum's dispersion.", "check_against_measurements": {"summary": "Against measurements on dense films and bulk glasses of oxides and oxynitrides, this method's mean error, and its root-mean-square error in a change, were: density 1% low and 5% (45 cases); Young's modulus 18% low and 21% (29 cases); index 1% high and 3% (34 cases); dielectric constant κ 3% low and 37% (76 cases); Tauc gap 13% low and 23% (31 cases, and 1 with no value). Over amorphous materials of all sorts, they were 1% high and 2% for 50 bond lengths, and 1% high and 13% for 53 coordination numbers. No formation energy or thermal conductivity was compared.", "properties": {"density": {"bar": "met", "least_change_taken_as_resolved": "12%"}, "Young's modulus": {"bar": "missed, with an error in a change of 21% (23% among films), against a bar of 11% and 64% for predicting no change", "least_change_taken_as_resolved": "26%"}, "refractive index": {"bar": "missed, with an error in a change of 4.1% among films, against a bar of 3.5% and 19% for predicting no change", "least_change_taken_as_resolved": "7%"}, "dielectric constant κ": {"bar": "missed, with an error in a change of 37% (45% among films), against a bar of 15% and 90% for predicting no change", "least_change_taken_as_resolved": "45%"}, "Tauc gap": {"bar": "missed, with an error in a change of 23%, against a bar of 9% and 39% for predicting no change", "least_change_taken_as_resolved": "26%"}, "mean bond length": {"bar": "missed, with an error in a change of 2.7% among films, against a bar of 2% and 22% for predicting no change", "least_change_taken_as_resolved": "4%"}, "mean coordination number": {"bar": "missed, with an error in a change of 13% (15% among films), against a bar of 10% and 69% for predicting no change", "least_change_taken_as_resolved": "17%"}}}, "atoms_in_the_cell": {"Al": 3, "N": 51, "O": 6, "Si": 39}, "density_g_per_cm3": 3.016, "youngs_modulus_gpa": 247.536, "mean_coordination": 4.0, "mean_bond_length_angstrom": 1.746, "formation_energy_ev_per_atom": -1.257, "bulk_modulus_gpa": 166.736, "shear_modulus_gpa": 98.811, "failures": [], "structure_from_the_learned_potential": {"cubic_cell_side_angstrom": 10.304, "positions_angstrom": {"Al": [[8.275, 4.606, 3.389], [7.799, 8.4, 4.416], [5.956, 8.484, 9.098]], "N": [[9.31, 2.87, 3.437], [0.5, 8.858, 0.727], [8.472, 9.673, 5.701], [6.707, 3.918, 2.698], [6.954, 7.448, 7.935], [8.465, 8.192, 2.633], [2.09, 10.072, 9.055], [1.806, 2.534, 3.201], [0.9, 2.917, 5.78], [0.319, 2.923, 0.985], [8.166, 2.22, 5.971], [4.036, 4.442, 2.781], [5.988, 8.704, 4.501], [6.457, 4.723, 6.778], [1.305, 4.94, 3.047], [4.996, 6.45, 5.783], [5.83, 0.828, 6.452], [9.235, 3.6, 7.756], [5.116, 9.8, 2.009], [0.214, 0.758, 7.018], [0.815, 8.413, 6.203], [7.724, 1.852, 1.163], [1.602, 7.644, 8.794], [9.524, 6.455, 7.47], [3.153, 4.467, 5.255], [1.364, 2.527, 8.641], [5.383, 3.873, 0.123], [9.122, 1.472, 9.402], [8.213, 4.147, 0.263], [9.866, 0.498, 2.552], [0.308, 5.011, 9.75], [2.983, 1.332, 6.565], [8.613, 6.961, 10.192], [1.358, 0.144, 4.584], [6.05, 7.705, 0.57], [6.51, 0.025, 9.106], [7.163, 0.79, 3.805], [1.318, 7.966, 3.087], [8.882, 4.593, 5.166], [4.612, 2.183, 2.06], [8.24, 9.519, 0.622], [3.789, 4.156, 7.587], [2.945, 3.777, 0.028], [3.244, 8.187, 0.691], [7.723, 6.864, 5.345], [4.251, 1.741, 8.843], [9.492, 8.965, 8.37], [1.279, 5.342, 7.126], [4.305, 0.553, 4.121], [2.361, 0.111, 2.049], [9.411, 5.616, 2.211]], "O": [[10.292, 6.651, 4.677], [4.458, 7.277, 2.94], [3.209, 8.292, 5.021], [6.708, 2.569, 8.267], [5.114, 2.882, 4.919], [4.347, 8.483, 8.477]], "Si": [[3.933, 0.674, 2.423], [1.312, 3.601, 10.042], [5.76, 10.062, 3.58], [8.419, 1.438, 2.804], [9.066, 2.667, 0.317], [4.757, 8.164, 1.571], [5.779, 1.205, 8.154], [9.528, 3.073, 5.253], [1.234, 0.907, 3.053], [9.807, 9.52, 6.736], [6.804, 3.539, 1.002], [3.003, 8.542, 9.296], [9.146, 6.133, 5.678], [7.551, 3.419, 7.127], [0.489, 3.479, 2.597], [4.07, 3.633, 1.264], [4.239, 3.477, 9.124], [8.532, 7.491, 8.536], [4.648, 7.633, 4.556], [7.794, 0.528, 10.06], [2.673, 1.232, 8.348], [0.643, 9.045, 9.324], [0.418, 6.41, 3.129], [7.428, 0.734, 5.583], [1.943, 8.772, 1.65], [1.677, 8.728, 4.71], [4.683, 4.785, 6.222], [10.062, 2.027, 8.083], [1.036, 7.073, 7.315], [9.486, 9.325, 1.761], [10.199, 4.962, 8.095], [2.645, 4.119, 3.689], [7.656, 7.951, 1.044], [6.57, 6.483, 6.533], [4.455, 1.366, 5.569], [5.244, 3.275, 3.314], [2.211, 4.033, 6.582], [9.251, 5.506, 0.494], [1.406, 1.255, 5.872]]}}, "structure_relaxed_by_dft": {"cubic_cell_side_angstrom": 10.304, "positions_angstrom": {"Al": [[8.283, 4.592, 3.389], [7.803, 8.395, 4.416], [5.945, 8.484, 9.098]], "N": [[9.306, 2.868, 3.44], [0.5, 8.866, 0.728], [8.481, 9.678, 5.684], [6.712, 3.923, 2.699], [6.951, 7.451, 7.942], [8.461, 8.189, 2.636], [2.091, 10.067, 9.052], [1.803, 2.542, 3.197], [0.903, 2.919, 5.783], [0.312, 2.917, 0.985], [8.173, 2.217, 5.987], [4.039, 4.45, 2.778], [5.989, 8.712, 4.512], [6.454, 4.724, 6.775], [1.3, 4.946, 3.051], [5.001, 6.448, 5.771], [5.831, 0.827, 6.459], [9.232, 3.602, 7.758], [5.114, 9.791, 2.018], [0.219, 0.754, 7.017], [0.813, 8.411, 6.199], [7.722, 1.845, 1.166], [1.603, 7.638, 8.79], [9.524, 6.455, 7.467], [3.163, 4.461, 5.254], [1.359, 2.525, 8.646], [5.378, 3.87, 0.123], [9.114, 1.465, 9.394], [8.209, 4.141, 0.262], [9.869, 0.498, 2.556], [0.307, 5.009, 9.75], [2.986, 1.336, 6.568], [8.617, 6.957, 10.186], [1.364, 0.141, 4.583], [6.052, 7.702, 0.564], [6.501, 0.02, 9.112], [7.163, 0.798, 3.81], [1.309, 7.971, 3.083], [8.88, 4.594, 5.165], [4.607, 2.19, 2.059], [8.242, 9.517, 0.624], [3.787, 4.154, 7.585], [2.94, 3.78, 0.028], [3.248, 8.179, 0.689], [7.722, 6.872, 5.364], [4.246, 1.744, 8.848], [9.493, 8.959, 8.363], [1.272, 5.344, 7.112], [4.309, 0.563, 4.121], [2.367, 0.112, 2.047], [9.401, 5.614, 2.208]], "O": [[10.283, 6.654, 4.674], [4.483, 7.27, 2.939], [3.207, 8.281, 5.005], [6.698, 2.571, 8.272], [5.118, 2.887, 4.919], [4.341, 8.479, 8.466]], "Si": [[3.939, 0.676, 2.42], [1.306, 3.595, 10.043], [5.76, 10.066, 3.587], [8.422, 1.435, 2.807], [9.063, 2.659, 0.311], [4.758, 8.158, 1.566], [5.769, 1.204, 8.163], [9.529, 3.077, 5.262], [1.241, 0.906, 3.053], [9.811, 9.52, 6.728], [6.804, 3.535, 1.003], [3.0, 8.533, 9.292], [9.142, 6.131, 5.68], [7.549, 3.421, 7.138], [0.484, 3.482, 2.595], [4.062, 3.641, 1.263], [4.237, 3.48, 9.122], [8.534, 7.491, 8.533], [4.656, 7.637, 4.555], [7.793, 0.521, 10.058], [2.666, 1.232, 8.355], [0.639, 9.046, 9.324], [0.412, 6.414, 3.127], [7.427, 0.736, 5.588], [1.945, 8.774, 1.644], [1.674, 8.725, 4.708], [4.684, 4.785, 6.221], [10.06, 2.023, 8.075], [1.029, 7.074, 7.313], [9.491, 9.324, 1.766], [10.201, 4.959, 8.094], [2.648, 4.128, 3.684], [7.661, 7.946, 1.041], [6.564, 6.491, 6.54], [4.458, 1.366, 5.575], [5.246, 3.282, 3.312], [2.21, 4.037, 6.576], [9.245, 5.5, 0.489], [1.413, 1.252, 5.873]]}}, "run_times": ["melt and quench on the learned potential PET-MAD-S 1.6 (with VASP's single points, to correct its pressure), 6 runs (99 to 101 atoms): 4,069 to 7,776 s each on 4 vCPUs (AMD EPYC, Intel Xeon).", "r²SCAN+rVV10 relaxation in VASP, 6 runs (99 to 101 atoms): 226 to 333 s each on 16 vCPUs (AMD EPYC, Intel Xeon).", "r²SCAN response to a field in VASP, 4 runs (99 to 101 atoms): 756 to 1,053 s each on 16 vCPUs (AMD EPYC, Intel Xeon).", "r²SCAN+rVV10 force constants in VASP, 4 runs (99 to 101 atoms): 404 to 623 s each on 16 vCPUs (AMD EPYC, Intel Xeon).", "r²SCAN+rVV10 elastic constants in VASP, 6 runs (99 to 101 atoms): 614 to 1,140 s each on 16 vCPUs (AMD EPYC).", "HSE06 levels in VASP, 4 runs (99 to 101 atoms): 87 to 235 s each on 16 vCPUs (AMD EPYC).", "r²SCAN optical spectrum in VASP, 4 runs (99 to 101 atoms): 284 to 1,011 s each on 16 vCPUs (AMD EPYC)."]}